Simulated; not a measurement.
{"formula": "SrEr2O4", "space_group": "Pnma", "property": "phonon spectrum", "method": {"name": "harmonic phonons by finite displacements in r²SCAN", "program": "Our DFT code for the forces and phonopy 4.13 for the interpolation, with our own scripts for the force constants and sums", "known_error": "In our tests of r²SCAN on insulators without moments, the highest optical frequency at Γ, without any longitudinal shift, was typically 1.3% from the measured one (91 crystals) and the entropy at 298 K 1.2% (62), with nine in ten within about 6 and 4%, but one soft polar mode was 30% too low."}, "notes": ["The force constants are from frozen waves at 8 distinct wavevectors, on a superlattice that is at least 6 Å across.", "The LO–TO splitting is from Born charges and ε∞ found by perturbation theory in our DFT code with r²SCAN.", "The optical frequencies at Γ are without the shift of the longitudinal modes.", "On a superlattice under 10 Å across the displacements may be off by 5% or more, since it has few of the long waves on which they rest.", "The sums over the modes are given whether or not the crystal survives to each temperature, and leave out anharmonicity and thermal expansion.", "The sums also lack the part of the 4f electrons that are held in the core.", "An instability between the calculated wavevectors could be missed, as could a weak one to a uniform strain.", "The Debye temperature is that of a Debye spectrum with the same mean frequency, and can lie far from the usual one, which rests on the sound waves.", "The dispersion's lines are in the reciprocal axes of the conventional cell, and run from Γ up to the wave that doubles the primitive cell. A point with * is interpolated, which is least sure for the lowest branches, and can make a real mode imaginary. At ζ = 0 the longitudinal modes have their shift for that direction. On a superlattice under 10 Å across, a low mode with * can be off by half or more, as one was in our test of HfVGe.", "Wavevectors q are in the reciprocal axes of the conventional cell.", "Our tests of these vibrations against measurement had no crystal with a partly filled 4f shell in the core.", "The remaining notes are on the crystal's structure and ground state.", "Er is calculated as trivalent, with its 4f electrons held in the core, so their moment and levels are left out. Its PAW file is pslibrary's, regenerated with an added f projector that was set by agreement with VASP.", "The gap in r²SCAN is usually too narrow, but the 4f levels that are left out, above all Pr's and Tb's, can really lie inside a wide gap, and make the real one narrower still."], "structure": {"cell": {"a": 9.999, "b": 3.366, "c": 11.805}, "sites": [["Sr", "4c", 0.247, 0.25, 0.1502], ["Er", "4c", 0.0756, 0.25, 0.388], ["Er", "4c", 0.0777, 0.25, 0.8903], ["O", "4c", 0.0746, 0.25, 0.5768], ["O", "4c", 0.2893, 0.25, 0.828], ["O", "4c", 0.3762, 0.25, 0.52], ["O", "4c", 0.4837, 0.25, 0.2835]], "relaxed_in": "r²SCAN", "starting_structure": "a calculated one from the Materials Project"}, "values": {"has_imaginary_modes": false, "highest_frequency_cm-1": 630, "optical_frequencies_at_gamma_cm-1": [59, 66, 67, 73, 76, 77, 78, 83, 86, 91, 91, 93, 95, 99, 100, 104, 110, 110, 113, 126, 128, 136, 146, 154, 154, 168, 168, 168, 185, 186, 194, 194, 200, 209, 217, 232, 244, 264, 275, 278, 281, 285, 293, 294, 296, 300, 300, 308, 329, 331, 334, 345, 353, 355, 359, 361, 379, 381, 382, 390, 397, 416, 428, 428, 429, 430, 431, 446, 448, 451, 482, 482, 490, 496, 551, 557, 566, 603, 609, 616, 625], "highest_longitudinal_frequency_at_gamma_cm-1": 630, "frequencies_at_zone_boundary_cm-1": {"q = (0, 0, 1/2)": [39, 39, 41, 41, 72, 72, 73, 73, 84, 84, 85, 85, 90, 90, 92, 92, 94, 94, 95, 95, 107, 107, 132, 132, 141, 141, 156, 156, 168, 168, 179, 179, 191, 191, 198, 198, 211, 211, 245, 245, 272, 272, 283, 283, 288, 288, 296, 296, 307, 307, 332, 332, 335, 335, 354, 354, 357, 357, 380, 380, 383, 383, 398, 398, 428, 428, 431, 431, 440, 440, 447, 447, 482, 482, 493, 493, 549, 549, 565, 565, 610, 610, 628, 628], "q = (1/2, 0, 0)": [44, 44, 45, 45, 69, 69, 75, 75, 80, 80, 84, 84, 87, 87, 93, 93, 97, 97, 106, 106, 109, 109, 128, 128, 140, 140, 153, 153, 166, 166, 180, 180, 189, 189, 203, 203, 214, 214, 233, 233, 268, 268, 285, 285, 290, 290, 295, 295, 313, 313, 327, 327, 352, 352, 355, 355, 359, 359, 381, 381, 390, 390, 406, 406, 413, 413, 428, 428, 431, 431, 446, 446, 480, 480, 493, 493, 554, 554, 568, 568, 607, 607, 620, 620], "q = (1/2, 0, 1/2)": [55, 55, 58, 58, 58, 58, 64, 64, 86, 86, 87, 87, 91, 91, 99, 99, 100, 100, 105, 105, 107, 107, 123, 123, 134, 134, 141, 141, 172, 172, 181, 181, 190, 190, 202, 202, 221, 221, 234, 234, 274, 274, 278, 278, 290, 290, 300, 300, 316, 316, 326, 326, 347, 347, 352, 352, 355, 355, 380, 380, 398, 398, 400, 400, 421, 421, 428, 428, 431, 431, 443, 443, 480, 480, 493, 493, 554, 554, 565, 565, 612, 612, 619, 619], "q = (0, 1/2, 0)": [88, 88, 94, 94, 97, 97, 99, 99, 115, 115, 118, 118, 124, 124, 131, 131, 135, 135, 139, 139, 154, 154, 159, 159, 175, 175, 189, 189, 191, 191, 208, 208, 212, 212, 214, 214, 222, 222, 228, 228, 272, 272, 282, 282, 309, 309, 310, 310, 339, 339, 342, 342, 351, 351, 372, 372, 373, 373, 394, 394, 396, 396, 406, 406, 414, 414, 423, 423, 438, 438, 448, 448, 459, 459, 466, 466, 542, 542, 548, 548, 557, 557, 560, 560], "q = (0, 1/2, 1/2)": [89, 89, 92, 92, 96, 96, 97, 97, 122, 122, 122, 122, 123, 123, 126, 126, 133, 133, 141, 141, 153, 153, 157, 157, 176, 176, 189, 189, 198, 198, 199, 199, 213, 213, 216, 216, 222, 222, 227, 227, 272, 272, 282, 282, 308, 308, 311, 311, 336, 336, 342, 342, 359, 359, 366, 366, 377, 377, 390, 390, 398, 398, 407, 407, 422, 422, 426, 426, 429, 429, 445, 445, 462, 462, 463, 463, 542, 542, 549, 549, 554, 554, 562, 562], "q = (1/2, 1/2, 0)": [90, 90, 90, 90, 99, 99, 99, 99, 113, 113, 113, 113, 129, 129, 129, 129, 140, 140, 140, 140, 157, 157, 157, 157, 179, 179, 179, 179, 197, 197, 197, 197, 219, 219, 219, 219, 222, 222, 222, 222, 276, 276, 276, 276, 317, 317, 317, 317, 339, 339, 339, 339, 351, 351, 351, 351, 389, 389, 389, 389, 408, 408, 408, 408, 414, 414, 414, 414, 446, 446, 446, 446, 459, 459, 459, 459, 545, 545, 545, 545, 559, 559, 559, 559], "q = (1/2, 1/2, 1/2)": [91, 91, 91, 91, 95, 95, 95, 95, 120, 120, 120, 120, 130, 130, 130, 130, 135, 135, 135, 135, 155, 155, 155, 155, 182, 182, 182, 182, 197, 197, 197, 197, 218, 218, 218, 218, 222, 222, 222, 222, 276, 276, 276, 276, 316, 316, 316, 316, 343, 343, 343, 343, 349, 349, 349, 349, 387, 387, 387, 387, 405, 405, 405, 405, 420, 420, 420, 420, 446, 446, 446, 446, 456, 456, 456, 456, 545, 545, 545, 545, 559, 559, 559, 559]}, "dispersion_cm-1": {"(ζ, 0, 0)": {"ζ = 0": [0, 0, 0, 59, 66, 71, 73, 76, 77, 78, 83, 86, 91, 91, 93, 95, 99, 100, 104, 110, 110, 113, 126, 128, 137, 146, 154, 168, 168, 168, 172, 185, 186, 194, 194, 200, 209, 217, 239, 244, 264, 275, 281, 281, 285, 293, 296, 299, 300, 308, 329, 331, 334, 345, 353, 355, 359, 361, 379, 381, 382, 390, 397, 416, 418, 428, 428, 429, 430, 431, 446, 447, 480, 482, 490, 496, 549, 557, 566, 570, 606, 609, 616, 625], "ζ = 1/4*": [23, 24, 40, 58, 62, 67, 72, 74, 76, 80, 85, 88, 89, 91, 93, 95, 99, 102, 102, 109, 112, 113, 119, 126, 143, 146, 153, 159, 164, 167, 179, 185, 187, 188, 200, 201, 207, 223, 228, 244, 265, 272, 283, 285, 285, 289, 298, 299, 306, 312, 327, 332, 341, 346, 354, 355, 358, 361, 380, 381, 388, 393, 395, 409, 414, 426, 428, 429, 430, 431, 445, 447, 480, 481, 491, 495, 551, 557, 567, 569, 606, 609, 617, 623], "ζ = 1/2": [44, 44, 45, 45, 69, 69, 75, 75, 80, 80, 84, 84, 87, 87, 93, 93, 97, 97, 106, 106, 109, 109, 128, 128, 140, 140, 153, 153, 166, 166, 180, 180, 189, 189, 203, 203, 214, 214, 233, 233, 268, 268, 285, 285, 290, 290, 295, 295, 313, 313, 327, 327, 352, 352, 355, 355, 359, 359, 381, 381, 390, 390, 406, 406, 413, 413, 428, 428, 431, 431, 446, 446, 480, 480, 493, 493, 554, 554, 568, 568, 607, 607, 620, 620]}, "(0, ζ, 0)": {"ζ = 0": [0, 0, 0, 59, 66, 67, 73, 76, 77, 78, 83, 86, 91, 91, 93, 95, 99, 100, 104, 110, 110, 113, 126, 128, 136, 146, 154, 154, 168, 168, 168, 185, 186, 194, 194, 200, 209, 217, 232, 244, 275, 278, 281, 285, 293, 294, 296, 299, 300, 308, 329, 331, 334, 345, 353, 355, 359, 361, 379, 381, 382, 390, 397, 416, 418, 428, 428, 429, 430, 446, 447, 451, 482, 482, 490, 496, 551, 557, 566, 571, 603, 609, 616, 625], "ζ = 1/4*": [64, 65, 79, 82, 89, 90, 92, 97, 103, 106, 114, 116, 120, 120, 126, 134, 134, 139, 140, 141, 149, 149, 156, 157, 158, 162, 163, 167, 170, 171, 173, 178, 183, 193, 194, 199, 203, 206, 230, 231, 278, 284, 289, 293, 294, 295, 325, 326, 343, 347, 349, 353, 359, 362, 365, 365, 369, 374, 377, 377, 386, 392, 405, 406, 415, 427, 430, 431, 433, 439, 452, 455, 455, 466, 474, 478, 530, 543, 544, 558, 572, 574, 576, 577], "ζ = 1/2": [88, 88, 94, 94, 97, 97, 99, 99, 115, 115, 118, 118, 124, 124, 131, 131, 135, 135, 139, 139, 154, 154, 159, 159, 175, 175, 189, 189, 191, 191, 208, 208, 212, 212, 214, 214, 222, 222, 228, 228, 272, 272, 282, 282, 309, 309, 310, 310, 339, 339, 342, 342, 351, 351, 372, 372, 373, 373, 394, 394, 396, 396, 406, 406, 414, 414, 423, 423, 438, 438, 448, 448, 459, 459, 466, 466, 542, 542, 548, 548, 557, 557, 560, 560]}, "(0, 0, ζ)": {"ζ = 0": [0, 0, 0, 59, 66, 67, 73, 76, 77, 78, 83, 86, 91, 91, 93, 95, 99, 100, 104, 110, 110, 113, 126, 131, 136, 146, 154, 154, 168, 168, 176, 185, 186, 194, 194, 200, 209, 217, 232, 244, 264, 275, 278, 285, 293, 294, 295, 299, 300, 308, 329, 331, 334, 345, 353, 355, 359, 361, 379, 380, 382, 388, 390, 397, 428, 428, 429, 430, 431, 446, 447, 451, 481, 482, 490, 496, 548, 551, 564, 566, 603, 616, 625, 630], "ζ = 1/4*": [20, 22, 38, 55, 56, 70, 72, 76, 83, 84, 84, 86, 89, 91, 93, 95, 96, 96, 104, 105, 109, 110, 126, 126, 142, 144, 152, 161, 164, 169, 179, 180, 189, 193, 197, 198, 209, 215, 238, 245, 267, 277, 280, 281, 289, 295, 296, 296, 303, 308, 330, 332, 334, 341, 351, 353, 355, 370, 374, 380, 381, 386, 397, 397, 428, 429, 431, 431, 432, 446, 446, 449, 482, 482, 491, 495, 548, 551, 565, 566, 605, 614, 625, 629], "ζ = 1/2": [39, 39, 41, 41, 72, 72, 73, 73, 84, 84, 85, 85, 90, 90, 92, 92, 94, 94, 95, 95, 107, 107, 132, 132, 141, 141, 156, 156, 168, 168, 179, 179, 191, 191, 198, 198, 211, 211, 245, 245, 272, 272, 283, 283, 288, 288, 296, 296, 307, 307, 332, 332, 335, 335, 354, 354, 357, 357, 380, 380, 383, 383, 398, 398, 428, 428, 431, 431, 440, 440, 447, 447, 482, 482, 493, 493, 549, 549, 565, 565, 610, 610, 628, 628]}}, "density_of_states": {"bin_width_cm-1": 40, "percent_of_modes": [0, 4, 14, 12, 11, 7, 2, 8, 9, 8, 9, 7, 1, 5, 3, 1]}, "mean_frequency_cm-1": 283, "mean_frequency_by_element_cm-1": {"Sr": 144, "Er": 144, "O": 387}, "debye_temperature_of_the_mean_frequency_K": 543, "widest_gap_cm-1": 32, "branch_groups": [{"branches": 40, "range_cm-1": [0, 246], "kinetic_energy_percent": {"Er": 57, "Sr": 30, "O": 13}}, {"branches": 36, "range_cm-1": [264, 496], "kinetic_energy_percent": {"O": 97}}, {"branches": 8, "range_cm-1": [528, 630], "kinetic_energy_percent": {"O": 97}}], "zero_point_energy_meV_per_atom": 52.6, "vibrational_free_energy_meV_per_atom": {"50 K": 52, "100 K": 50, "200 K": 38, "298 K": 18, "600 K": -84, "1000 K": -276}, "vibrational_entropy_J_per_K_mol_atoms": {"50 K": 1.8, "100 K": 6.6, "200 K": 16.1, "298 K": 23.8, "600 K": 39.6, "1000 K": 52.0}, "isochoric_heat_capacity_J_per_K_mol_atoms": {"50 K": 4.1, "100 K": 10.0, "200 K": 17.5, "298 K": 20.8, "600 K": 23.8, "1000 K": 24.5}, "isochoric_specific_heat_at_298_K_J_per_g_K": 0.3, "mean_on_site_force_constant_N_per_m": {"Sr": 122, "Er": 256, "O": 153}, "rms_displacement_along_one_axis_at_298_K_Å": {"Sr": 0.077, "Er": 0.062, "O": 0.078}, "rms_displacement_along_one_axis_at_0_K_Å": {"Sr": 0.039, "Er": 0.029, "O": 0.056}, "rms_displacement_by_axis_at_298_K_Å": {"Sr": {"a": 0.078, "b": 0.075, "c": 0.079}, "Er": {"a": 0.066, "b": 0.058, "c": 0.063}, "O": {"a": 0.083, "b": 0.072, "c": 0.078}}}, "ground_state": {"method": "r²SCAN", "program": "our DFT code", "energy_above_hull_meV_per_atom": 0, "magnetic_order_without_4f_moments": "none"}, "notes_on_the_results": {"notes": ["The zone's boundary is listed only where a wave doubles the cell. The softest mode there has 70% of its kinetic energy on Er, 18% on Sr and 12% on O, and moves the atoms mostly along a."]}, "run_times": {"this_property": ["Our DFT code, r²SCAN single point (28 atoms, 32 k-points): 46 s on 4 vCPUs (AMD EPYC).", "Our DFT code, r²SCAN single point, 114 runs: from 13 s to 48 s (both of those: 28 atoms, 32 k-points) on 16 vCPUs (AMD EPYC), summing to 51 min.", "Our DFT code, r²SCAN DFPT permittivity and Born charges with their ground state (28 atoms, 24 k-points, 160-point k-mesh for the field's response in a reduced basis): 6.5 min on 16 vCPUs (AMD EPYC).", "phonopy, phonon spectrum and thermal properties from given force constants (28 atoms): 9 s on 4 vCPUs (Intel Xeon).", "phonopy, phonon density of states from given force constants (28 atoms): 2 s on 4 vCPUs (Intel Xeon).", "phonopy, phonon dispersion from given force constants (28 atoms): 2 s on 4 vCPUs (Intel Xeon).", "Together these used 15 vCPU-hours."]}}